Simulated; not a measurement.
{"step": "Sc(Me-amd)Cp2* → Sc(cyclo[CCHCHCHCH])(Me-amd)(Cp)* + H*", "abbreviations": {"Me-amd": "N,N'-dimethylacetamidinate, C4H9N2", "Cp": "cyclopentadienyl, C5H5"}, "face": "Al₃Sc(111)", "about": "Part of a network of reactions for the thermal atomic layer deposition of Al3Sc on itself. The slab was cut from the crystal at rev-vdW-DF2's lattice (a = 4.094 Å), and is 7.3 Å thick, with its lowest 50% of atoms held and Al and Sc outermost. In rev-vdW-DF2 it had the lowest surface energy of 9 endings of 5 low-index faces that aren't polar, each in its smallest cell, at chemical potentials midway between those of the film's equilibria with its two neighbouring solids. In rev-vdW-DF2's tests of this slab with Cl, CO and an adatom, a finer k-mesh than the energies' moved an energy of adsorption by up to 0.03 eV (2.3%), a wider cell (where the site was the same) by 0.04 eV (2.8%), and more held layers by 0.11 eV (7.6%), where the percentages are of those energies' mean size.", "method": "Plane-wave PAW DFT in our DFT code. rev-vdW-DF2 made the structures and vibrations, from starts that learned potentials proposed, and r²SCAN+rVV10, optB88-vdW and RPBE are single points on those structures. optB88-vdW is close kin to rev-vdW-DF2, so their agreement shows little, and RPBE has no dispersion, so it binds large fragments too weakly. A star marks what is adsorbed. Each fragment is alone in its cell on a clean face, where a film that grows is crowded and rough. Energies are electronic, with no zero-point energy unless they say so. The slab is Al84Sc28, with its lowest 56 atoms held, in a cell of 2.03 nm² by 27.5 Å, with a dipole correction. Its k-mesh is 2×2 shifted for structures and 2×2 shifted for energies, which are extrapolated from a Gaussian smearing of 0.2 eV. Each energy had a search for lower electronic states. rev-vdW-DF2's also tested for a magnet, and the other methods have spin only where it found one. Wavenumbers are with the slab held still, so by the reduced mass the stretch of a bond to one of its atoms is too low, by up to about half where that atom is much the lighter. Reactants and products are each at their lowest found, and apart, from runs that aren't among those timed here. For a metal complex that any cycle doses, a whole silane, H2, O2, O3 and N2O, that is only among the forms in which it lands from the gas. Free molecules and solids were relaxed in rev-vdW-DF2 too, in cells and meshes of their own, and each method has one cutoff for them and the slab. Atoms count as bonded within 1.22 times the sum of their covalent radii plus 0.1 Å, and hollows of different stacking aren't told apart.", "search": "The learned potential PET-MAD began 18 scans and 40 guesses with the bonds half made, and refined the lowest, which it also tried at 24 other places. Another learned potential climbed from 32 copies of the lowest tops. DFT tried 3 of the lowest paths, and a lower one may exist. Moves between sites and conformers are taken to be faster than the step. One calculator jumped between all these structures, which is the likely cause of any warning on its trajectory's energy.", "known_errors": ["Against 15 barriers of small molecules on Ru, Rh, Ir and NiAl, derived from measurements (three are those of functionals that match molecular beams, one of them RPBE), the mean absolute error was 0.41 eV (46% of the mean size) in rev-vdW-DF2, 0.50 (55%) in r²SCAN+rVV10, 0.35 (39%) in optB88-vdW and 0.16 (18%) in RPBE. On average rev-vdW-DF2 put the 7 from the gas 0.56 eV (77%) too low, the 5 splittings on the surface 0.29 eV (31%) too low and the 3 recombinations 0.28 eV (22%) too high. In rev-vdW-DF2, 29 differences between them of over 0.2 eV (0.87 on average) were 58% off, and 86% had the right sign. So rev-vdW-DF2 missed our pass mark (0.2 eV and 25%, with differences under 50% off and 85% right in sign). RPBE met it. Trends between faces are barely tested. No measured case had a halogen, a precursor or a large ligand, or was on Mo or a silicide.", "In all 26 whole reactions that were checked against tabulated enthalpies (of metal halides, carbonyls and RuO₄), all four methods put the way from the gaseous precursor to the film too far uphill, by a mean 1.6 to 1.9 eV a molecule (47% to 57% of the mean size). Their spread doesn't show this error, and how it's shared among the steps is unknown.", "A random 162 steps were searched again on PET-MAD alone, about three times as hard and from another seed. In rev-vdW-DF2 its top was over 0.1 eV lower (about 14% of a typical barrier) in 24, and that much higher in 11. Only 10 of the lower ones were converged saddles that lead to the products, and those were at most 0.5 eV lower.", "As a test of the program alone, VASP made r²SCAN+rVV10 single points on the same structures for 1099 steps of smaller fragments without spin. Its barriers differed from our DFT code's by a mean 0.004 eV (0.6% of their mean size), and by at most 0.03."], "outcome": "The top is a saddle that was converged on DFT's forces, with a negative curvature along its mode. DFT relaxations from its two sides gave the structures before and after it. Those could stop at 0.05 eV/Å, so either may be a shelf and no true minimum.", "reaction_energy_eV": {"rev-vdW-DF2": -1.11, "r²SCAN+rVV10": -1.16, "optB88-vdW": -1.11, "RPBE": -0.13, "range": "1.03 eV, 117% of their mean size (0.05 eV without RPBE)", "signs": "agree"}, "in_rev-vdW-DF2": {"apart": {"Sc(Me-amd)Cp2*": "C to 1 Sc (×5)", "Sc(cyclo[CCHCHCHCH])(Me-amd)(Cp)*": "Sc to 2 Al and 1 Sc; N to 1 Sc; C to 1 Al and 1 Sc; C to 1 Sc (×4)", "H*": "H to 2 Al and 1 Sc"}, "along_the_path": {"before": {"eV_against_the_top_on_the_structures_mesh": -0.84, "parting_C17–H18_Å": 1.1, "bonded": "C to 1 Sc (×5)"}, "top": {"eV_against_the_top_on_the_structures_mesh": 0.0, "parting_C17–H18_Å": 1.65, "bonded": "C to 1 Sc (×5); H to 1 Al and 1 Sc"}, "after": {"eV_against_the_top_on_the_structures_mesh": -1.56, "parting_C17–H18_Å": 2.71, "bonded": "Sc to 2 Al and 1 Sc; N to 1 Sc; C to 1 Al and 1 Sc; H to 2 Al and 2 Sc; C to 1 Sc (×4)"}}, "at_the_top": {"bonds_to_the_slab_Å": {"C17–Sc(s)": [2.47], "H18–Al(s)": [1.84], "H18–Sc(s)": [2.08], "C19–Sc(s)": [2.48], "C21–Sc(s)": [2.57], "C23–Sc(s)": [2.56], "C25–Sc(s)": [2.47]}, "own_bonds_Å": {"Sc1–N6": 2.12, "C2–N6": 1.45, "Sc1–C7": 2.5, "N6–C7": 1.35, "C7–C8": 1.5, "Sc1–N12": 2.13, "C7–N12": 1.34, "N12–C13": 1.45, "Sc1–C17": 2.26, "C17–C19": 1.45, "C19–C21": 1.42, "C21–C23": 1.43, "C17–C25": 1.45, "C23–C25": 1.42, "Sc1–C27": 2.48, "Sc1–C29": 2.49, "C27–C29": 1.42, "Sc1–C31": 2.48, "C29–C31": 1.42, "Sc1–C33": 2.47, "C31–C33": 1.42, "Sc1–C35": 2.47, "C27–C35": 1.42, "C33–C35": 1.42}, "bader_charge_e": -1.03, "bader_charges_e": {"Sc1": 1.83, "C2": 0.35, "N6": -1.2, "C7": 0.94, "C8": -0.0, "N12": -1.21, "C13": 0.35, "C17": -0.46, "C21": -0.17, "C23": -0.19, "C25": -0.2, "C27": -0.16, "C29": -0.13, "C31": -0.16, "C33": -0.15, "C35": -0.15}, "work_function_eV": {"clean": 4.43, "with_it": 3.77}, "d_band_centre_of_the_bonded_atoms_when_clean_eV": 1.96, "largest_move_of_a_slab_atom_Å": 0.5, "structure_Å": "Sc1 0.00 0.00 3.99; C2 3.13 -1.28 3.65; H3 3.58 -0.28 3.64; H4 3.44 -1.80 4.58; H5 3.58 -1.85 2.80; N6 1.70 -1.17 3.51; C7 0.91 -2.27 3.47; C8 1.48 -3.65 3.61; H9 0.76 -4.42 3.31; H10 1.77 -3.82 4.66; H11 2.38 -3.76 3.00; N12 -0.40 -2.00 3.39; C13 -1.39 -3.05 3.43; H14 -2.39 -2.60 3.36; H15 -1.29 -3.76 2.58; H16 -1.35 -3.66 4.35; C17 -0.34 1.75 2.61; H18 -0.31 0.81 1.26; C19 -1.53 2.57 2.51; H20 -2.55 2.21 2.63; C21 -1.17 3.93 2.40; H22 -1.85 4.79 2.45; C23 0.25 4.01 2.39; H24 0.84 4.93 2.44; C25 0.76 2.69 2.50; H26 1.82 2.44 2.61; C27 -1.60 0.59 5.80; H28 -2.66 0.65 5.56; C29 -0.67 1.66 5.73; H30 -0.89 2.68 5.42; C31 0.60 1.16 6.10; H32 1.53 1.73 6.13; C33 0.47 -0.22 6.41; H34 1.26 -0.89 6.72; C35 -0.90 -0.57 6.22; H36 -1.33 -1.56 6.37; Sc(s) -0.38 2.66 0.32; Al(s) -0.97 -0.25 -0.10"}}, "notes": ["Sc(Me-amd)Cp2* is taken as it lands from the gas, with no full bond from its Sc to the slab. A form with one may be much lower, and may be the one in which it lands on another face.", "Whatever has over nine atoms other than H is in a wider cell than the rest. Each energy is taken against its own cell's clean slab.", "In RPBE the reactant lies above the free molecule at this structure, so that method's rates here mean little."], "doubts": ["Some of these results are doubtful; see the notes after them."], "notes_on_the_results": {"doubts": ["Sc(cyclo[CCHCHCHCH])(Me-amd)(Cp)* has a ring that lies on the slab, and holds its Sc by only one carbon, so it's well on the way to splitting."]}, "run_times": ["a search for a fragment's poses with the learned potential PET-MAD (148 atoms): 2,035 s on 16 vCPUs (AMD EPYC).", "a search for a step's saddles with the learned potential PET-MAD (148 atoms): 3,866 s on 16 vCPUs (AMD EPYC).", "rev-vdW-DF2 search for a saddle and its ends in our DFT code, with the learned potential PET-MAD choosing the steps, 2 runs (148 atoms): 1,666 to 2,728 s each on 16 vCPUs (AMD EPYC).", "rev-vdW-DF2 relaxation of a slab in our DFT code (112 atoms): 53 s on 16 vCPUs (AMD EPYC).", "rev-vdW-DF2 single point on a slab in our DFT code, with a search for lower electronic states, 3 runs (112 to 148 atoms): 47 to 405 s each on 16 vCPUs (AMD EPYC).", "r²SCAN+rVV10 single point on a slab in our DFT code, with a search for lower electronic states, 2 runs (112 to 148 atoms): 153 to 472 s each on 16 vCPUs (AMD EPYC, Intel Xeon).", "optB88-vdW single point on a slab in our DFT code, with a search for lower electronic states, 2 runs (112 to 148 atoms): 37 to 44 s each on 16 vCPUs (AMD EPYC).", "RPBE single point on a slab in our DFT code, with a search for lower electronic states, 2 runs (112 to 148 atoms): 37 to 46 s each on 16 vCPUs (AMD EPYC).", "searches for saddles and their ends with a learned potential, and not DFT (148 atoms): 40 s on one shared H100.", "rev-vdW-DF2 force constants of an adsorbate by finite differences in our DFT code, 6 runs (148 atoms): 924 to 2,427 s each on 16 vCPUs (AMD EPYC, Intel Xeon)."]}